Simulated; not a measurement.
{"formula": "Fe4(PO4)3", "space_group": "C2/c", "property": "Bader charges", "method": {"name": "r²SCAN+U (U = 2.5 eV on Fe), with Bader's analysis of the density", "program": "our DFT code", "known_error": "In our tests on over 100 crystals, our DFT code's and VASP's mean charges of an element differed by 0.01 e in the median, and by about 0.3 e at most, in perchlorates, where our DFT code's match a calculation with all the electrons."}, "notes": ["Sites are numbered by element in the order of the structure's list, and are given only where an element's atoms differ by 0.05 e or more.", "A Bader charge is not an oxidation state: in a salt it's usually smaller, and in an alloy it also counts how the atoms share the space.", "Our own script averages the atoms' charges, and gives any maximum of the density on a bond between two like atoms of a non-metal or metalloid to those atoms.", "The remaining notes are on the crystal's structure and ground state.", "In our tests on oxides, the gap in r²SCAN with a U missed measured ones by 0.5 eV on average, and was about as often too wide as too narrow.", "r²SCAN+U can choose the wrong magnetic order, or give one to a crystal that really has none."], "values": {"mean_charges_e": {"Fe": 1.66, "P": 3.89, "O": -1.53}, "charges_of_unlike_sites_e": {"Fe1": 1.44, "Fe2": 1.56, "Fe3": 1.83}, "mean_basin_volumes_Å3": {"Fe": 10.1, "P": 2.7, "O": 14.1}}, "structure": {"cell": {"a": 12.143, "b": 12.539, "c": 6.526, "beta": 114.83}, "sites": [["Fe", "4e", 0, 0.0039, 0.25], ["Fe", "4e", 0, 0.2593, 0.25], ["Fe", "8f", 0.2165, 0.3434, 0.1176], ["P", "4e", 0, 0.7872, 0.25], ["P", "8f", 0.2386, 0.3887, 0.6258], ["O", "8f", 0.0435, 0.2811, 0.9633], ["O", "8f", 0.0984, 0.1318, 0.7539], ["O", "8f", 0.1238, 0.1142, 0.3242], ["O", "8f", 0.1661, 0.3368, 0.3927], ["O", "8f", 0.1983, 0.5015, 0.6336], ["O", "8f", 0.2228, 0.3186, 0.8076]], "relaxed_in": "r²SCAN+U (U = 2.5 eV on Fe)", "starting_structure": "a calculated one from the Materials Project"}, "ground_state": {"method": "r²SCAN+U", "program": "our DFT code", "energy_above_hull_meV_per_atom": 19, "magnetic_order": "antiferromagnetic"}, "notes_on_the_results": {"notes": ["The basins leave out 3% of the cell, where the density is under 0.001 electrons per bohr³."]}, "run_times": {"this_property": ["Our DFT code, r²SCAN+U single point with Bader charges (76 atoms, 112 k-points, spin-polarised): 7.2 min on 32 vCPUs (Intel Xeon)."]}}